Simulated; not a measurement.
{"formula": "U2Cu2As3O", "space_group": "P4/nmm", "property": "orbital make-up of the electronic states", "method": {"name": "r²SCAN, with Löwdin's projections of the states", "program": "our DFT code", "known_error": "In our tests on 61 crystals, our DFT code and VASP agreed within 0.05 eV on a centre and 1 point on a share nine times in ten, but another choice of orbitals often changes a share by 10 to 60% of itself, and typically moves a centre by 0.1 eV, or by 0.3 for an early metal's d and 0.7 for a metal's p."}, "notes": ["Our DFT code projects the states on free atoms' orbitals, made orthogonal by Löwdin's method, and our own script averages over energy, so counts and shares are approximate.", "A shell's centre is the mean energy of the middle 80% of its filled states, over all its element's atoms, and its marks are the means around their 10% and 90% points. Its count includes its share of the bonds, so a formally empty shell has one too.", "What a shell has below the lowest energy that is counted, as in the 2s bands of N, O and F, is left out, so its count can be short.", "Energies are from the Fermi level, and states are counted down to −12 eV, or −17 for As 4s. A shell may have gaps between its marks, so its centre is a mean and needn't be a level. Weight in a distant band can pull a mark far out, and the centre too.", "In reality the 5f states of U are much changed by spin–orbit coupling and by correlation, which are left out, so their figures are only a rough guide.", "Densities of states are of both spins, and are converged to about 5%, except beside narrow peaks and in dips. Those at the Fermi level are averaged over about 0.1 eV, so beside a steep edge they take in its tail.", "The rest of the states lies in shells that aren't named, such as most elements' outer s, or in no orbital, as between the atoms. Most metals' empty p shells aren't projected on, so their neighbours' counts and shares take in part of that weight.", "The d shell of U is wide enough to take in part of the neighbours' states, so its weight in the filled states and at the Fermi level can be too high.", "The remaining notes are on the crystal's structure and ground state.", "A partly filled 5f shell has several states in r²SCAN, and a calculation can end in one that is up to 0.1 eV per atom above the lowest, with another gap and another ranking of the magnetic orders. In our tests, r²SCAN's volumes for metals with moments on uranium ran from 4% too small to 7% too large.", "DFT can miss strong correlation in the 5f bands of uranium, so the real states at the Fermi level may be quite different.", "r²SCAN can give a metal moments that are too large, or that the real one lacks, and can choose the wrong order."], "caution": "The crystal's structure or ground state is in some doubt; see the notes after the results.", "structure": {"origin_choice": 2, "cell": {"a": 3.919, "c": 18.219}, "sites": [["U", "2c", 0.25, 0.25, 0.1271], ["U", "2c", 0.25, 0.25, 0.5708], ["Cu", "4f", 0.75, 0.25, 0.2723], ["As", "2a", 0.75, 0.25, 0], ["As", "2c", 0.25, 0.25, 0.3527], ["As", "2c", 0.25, 0.25, 0.8146], ["O", "2b", 0.75, 0.25, 0.5]], "relaxed_in": "r²SCAN", "starting_structure": "a calculated one from the Materials Project"}, "values": {"filled_shells": {"U 6d": {"electrons_per_atom": 2.2, "centre_eV": -4.15, "lower_mark_eV": -9.8, "upper_mark_eV": -1.0}, "U 5f": {"electrons_per_atom": 2.9, "centre_eV": -0.77, "lower_mark_eV": -3.6, "upper_mark_eV": -0.2}, "Cu 3d": {"electrons_per_atom": 9.7, "centre_eV": -3.18, "lower_mark_eV": -4.4, "upper_mark_eV": -1.8}, "As 4s": {"electrons_per_atom": 1.5, "centre_eV": -11.23, "lower_mark_eV": -12.4, "upper_mark_eV": -6.6}, "As 4p": {"electrons_per_atom": 3.6, "centre_eV": -3.35, "lower_mark_eV": -5.8, "upper_mark_eV": -1.0}, "O 2p": {"electrons_per_atom": 4.6, "centre_eV": -5.72, "lower_mark_eV": -6.7, "upper_mark_eV": -4.2}}, "states_at_the_fermi_level_per_eV_per_atom": 0.48, "mean_states_per_eV_per_atom_in_ranges_from_the_fermi_level": {"−1.5 to 0 eV": 0.77, "−0.3 to 0 eV": 0.64, "0 to 0.3 eV": 0.37, "0 to 1.5 eV": 0.83}, "shares_at_the_fermi_level_percent": {"U 5f": 72, "As 4p": 12, "U 6d": 9, "Cu 3d": 4, "As 4s": 1, "O 2p": 1, "the rest": 2}, "states_at_the_fermi_level_per_eV_per_atom_of_its_element": {"U 6d": 0.17, "U 5f": 1.37, "Cu 3d": 0.067, "As 4s": 0.009, "As 4p": 0.16, "O 2p": 0.021}}, "ground_state": {"method": "r²SCAN", "program": "our DFT code", "energy_above_hull_meV_per_atom": 0, "magnetic_order": "antiferromagnetic"}, "notes_on_the_results": {"notes": ["Within 1.5 eV of the Fermi level the density of states, per eV and atom and averaged over about 0.1 eV, is highest (1.63) at +1.25 eV. Within 1.5 eV of the Fermi level it is lowest (0.32) at +0.15 eV.", "The remaining notes are on the crystal's structure and ground state.", "The ground state's moments on uranium are the spins alone, without the orbital moments that spin–orbit coupling brings. The real moments on uranium, and their order, may be quite different, and in many such metals they vanish."]}, "run_times": {"this_property": ["Our DFT code, r²SCAN single point with density of states, 2 runs (32 atoms, 867-point k-mesh for the density of states, spin-polarised): 5.5 min (588 k-points) and 6.2 min (243 k-points) on 16 vCPUs (AMD EPYC)."]}}